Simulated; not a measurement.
{"formula": "NaCo2(SO3)2(OH)·H2O", "space_group": "P-1", "property": "magnetic ordering temperature, exchange couplings and magnons", "method": {"name": "r²SCAN+U+rVV10 (U = 2.3 eV on Co) fit to collinear orders' energies, with a classical Monte Carlo", "program": "The DFT code and UppASD 6.0.2", "known_error": "On oxides and fluorides with a U it was mostly too low, and came within a quarter of the measured ordering temperature for 7 of 9 in our first test but only 1 of 11 in a second, where it gave 0.1 to 2 times the measured one, and it was far too high for a ferromagnetic iodide."}, "notes": ["These values belong to the calculated collinear order, which may well not be the real one, and another order would have others.", "The couplings are from the energies of collinear orders, with the relaxed crystal held. 27 runs were made, in cells of up to 64 atoms. The k-meshes have 18 to 36 points.", "The model leaves out anisotropy, which can hold a collinear order against a small gain.", "The Curie–Weiss temperature is much rougher than an ordering temperature, and can have the wrong sign where couplings compete.", "A coupling's neighbours are the number of such pairs that an atom of its first site has, on average.", "With the same couplings, quantum spins S would have mean-field and Curie–Weiss temperatures (S + 1)/S times as large as these classical ones.", "With a U the couplings and magnons may still be too strong. Classical spins order too low, which can hide that in the temperature.", "An element's sites are numbered as they come in the structure.", "The remaining notes are on the crystal's structure and ground state.", "In our tests on oxides, the gap in r²SCAN with a U missed measured ones by 0.5 eV on average, and was about as often too wide as too narrow.", "r²SCAN+U+rVV10 can choose the wrong magnetic order, or give one to a crystal that really has none."], "caution": "Some of these results are doubtful; see the notes after them.", "structure": {"cell": {"a": 6.283, "b": 7.711, "c": 8.779, "alpha": 100.19, "beta": 109.44, "gamma": 112.18}, "sites": [["Na", "2i", 0.0752, 0.1807, 0.4131], ["Co", "1a", 0, 0, 0], ["Co", "1d", 0.5, 0, 0], ["Co", "2i", 0.3169, 0.8293, 0.3085], ["H", "2i", 0.0519, 0.5541, 0.771], ["H", "2i", 0.1147, 0.7116, -0.0029], ["H", "2i", 0.2002, 0.4495, 0.2258], ["S", "2i", 0.2527, 0.2573, 0.7993], ["S", "2i", 0.4352, 0.6938, 0.6531], ["O", "2i", 0.0172, 0.8359, 0.351], ["O", "2i", 0.09, 0.5135, 0.201], ["O", "2i", 0.2107, 0.8519, 0.0695], ["O", "2i", 0.2289, 0.0791, 0.8672], ["O", "2i", 0.2891, 0.2565, 0.2308], ["O", "2i", 0.3186, 0.741, 0.7727], ["O", "2i", 0.4121, 0.2592, 0.702], ["O", "2i", 0.4717, 0.8581, 0.5716]], "relaxed_in": "r²SCAN+U+rVV10 (U = 2.3 eV on Co)", "starting_structure": "a measured one from the Crystallography Open Database"}, "values": {"curie_temperature_K": null, "mean_field_temperature_K": null, "curie_weiss_temperature_K": -34, "model_keeps_the_order": false, "magnon_bandwidth_meV": null, "mean_spins_with_what_they_induce_μB": {"Co1": 3.0, "Co2": 3.0, "Co3": 3.0}, "chief_couplings": [{"pair": "Co1–Co2", "distance_Å": 3.14, "neighbours": 2, "spins": "parallel", "J_meV": 1.34}, {"pair": "Co3–Co3", "distance_Å": 3.27, "neighbours": 1, "spins": "parallel", "J_meV": -0.39}, {"pair": "Co3–Co3", "distance_Å": 5.63, "neighbours": 1, "spins": "parallel", "J_meV": -0.16}, {"pair": "Co3–Co3", "distance_Å": 6.28, "neighbours": 2, "spins": "parallel", "J_meV": -1.16}, {"pair": "Co3–Co3", "distance_Å": 6.91, "neighbours": 1, "spins": "parallel", "J_meV": -0.03}, {"pair": "Co2–Co3", "distance_Å": 3.55, "neighbours": 2, "spins": "opposed", "J_meV": -5.11}, {"pair": "Co2–Co3", "distance_Å": 5.59, "neighbours": 2, "spins": "opposed", "J_meV": 0.06}, {"pair": "Co2–Co3", "distance_Å": 5.7, "neighbours": 2, "spins": "opposed", "J_meV": -0.31}, {"pair": "Co2–Co3", "distance_Å": 5.87, "neighbours": 2, "spins": "opposed", "J_meV": 0.03}, {"pair": "Co1–Co3", "distance_Å": 3.56, "neighbours": 2, "spins": "opposed", "J_meV": -3.48}, {"pair": "Co1–Co3", "distance_Å": 5.68, "neighbours": 2, "spins": "opposed", "J_meV": 0.13}, {"pair": "Co1–Co3", "distance_Å": 5.71, "neighbours": 2, "spins": "opposed", "J_meV": 0.08}, {"pair": "Co1–Co1", "distance_Å": 6.28, "neighbours": 2, "spins": "parallel", "J_meV": -0.07}]}, "ground_state": {"method": "r²SCAN+U+rVV10", "program": "dft", "energy_above_hull_meV_per_atom": 78, "magnetic_order": "ferrimagnetic"}, "notes_on_the_results": {"notes": ["They are fitted to E = −Σ J e·e over pairs of unit vectors, so a positive J favours parallel spins. There are 16 couplings, out to 7.1 Å, which take in those of longer bonds. Of the couplings, 3 are too small to tell from none, and taken as none. The fit misses the energies by 0.01 meV per spin, where those energies span 9.1 meV per spin. One of the orders lies 0.45 meV per spin below the calculated order.", "All of one atom's couplings add up to: Co1 +9.08, Co2 +13.3, Co3 +5.71 meV. In such a sum each counts as positive where it favours this order. In the model, parallel spins lie 8.6 meV per spin above this order, with the structure held.", "Cooled in UppASD, the model ends in a spiral or canted state, 0.48 meV per spin below this order. That gain is 10.2% of the cooled state's energy. In that state the Co3–Co3 pairs at 3.27 Å that are parallel in this order have a mean cosine of −0.99, and the Co3–Co3 pairs at 6.28 Å that are parallel in this order have a mean cosine of +0.39.", "In a classical Monte Carlo (UppASD) the cooled state orders at 5.7 K, against 38 K in mean field. Since that state isn't the collinear order that was calculated, neither of its temperatures is given as a value.", "The remaining notes are on the crystal's structure and ground state.", "Its opposed Co moments are equal, as in an antiferromagnet, and it counts as ferrimagnetic only because no symmetry relates their sites."]}, "run_times": {"this_property": ["r²SCAN+U+rVV10 single point, 27 runs (spin-polarised): from 19 s (32 atoms, 36 k-points) to 67 s (64 atoms, 18 k-points) on 16 vCPUs (AMD EPYC), summing to 19 min.", "UppASD, classical Heisenberg Monte Carlo temperature scan with the model's ground state (4 spins and 22 couplings per cell, supercells of some thousands of spins): 1.7 min on 16 vCPUs (AMD EPYC).", "Together these used 5.5 vCPU-hours."]}}